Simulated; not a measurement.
{"formula": "Li3Y2BiSe6", "space_group": "C2/m", "property": "electric field gradients and quadrupole couplings", "method": {"name": "r²SCAN", "program": "dft", "known_error": "In our tests on 74 crystals, 83 quadrupole couplings of various elements lay typically 10% from the measured ones, and within 25% four times in five, though small ones can be far off."}, "notes": ["The gradients are for atoms at rest. Vzz is the tensor's principal value of largest size. A coupling is the size of eQVzz/h, for the isotope's tabulated quadrupole moment Q (Stone, IAEA, INDC(NDS)-0833, 2021, and for Bi arXiv:2503.19488). A site's number counts its element's sites in the structure's order. The gradients are calculated with harder PAW data than usual, which can change the gradients at elements other than Bi by about a tenth.", "Spin–orbit coupling is left out, which can move the gradients at and beside Bi. In our tests it moved some heavy elements' by next to nothing, and Bi's in Bi₂Se₃ by over half.", "The remaining notes are on the crystal's structure and ground state.", "Without spin–orbit coupling, the gap in r²SCAN of a compound of Pb, Bi or Po can be far wider than the real one, as it is in PbTe and Bi₂Te₃.", "With spin–orbit coupling a gap in r²SCAN is usually too narrow, so it needn't be nearer the real one than the gap without."], "structure": {"cell": {"a": 7.082, "b": 12.271, "c": 6.935, "beta": 109.9}, "sites": [["Li", "2a", 0, 0, 0], ["Li", "4g", 0, 0.3404, 0], ["Y", "4h", 0, 0.1674, 0.5], ["Bi", "2d", 0, 0.5, 0.5], ["Se", "4i", 0.2453, 0, 0.7548], ["Se", "8j", 0.2454, 0.1696, 0.2454]], "relaxed_in": "r²SCAN", "starting_structure": "a calculated one from the Alexandria database"}, "values": {"sites": {"Li1": {"Vzz_1e21_V_per_m2": 0.013, "asymmetry": 0.76, "isotope": "7Li", "quadrupole_coupling_size_MHz": 0.013, "highest_NQR_line_MHz": 0.007}, "Li2": {"Vzz_1e21_V_per_m2": 0.013, "asymmetry": 0.44, "isotope": "7Li", "quadrupole_coupling_size_MHz": 0.013, "highest_NQR_line_MHz": 0.007}, "Y": {"Vzz_1e21_V_per_m2": -0.194, "asymmetry": 0.61}, "Bi": {"Vzz_1e21_V_per_m2": -4.61, "asymmetry": 0.45, "Vzz_axis": "at 50° to its shortest bond (to Se)", "isotope": "209Bi", "quadrupole_coupling_size_MHz": 47.1, "highest_NQR_line_MHz": 7.72}, "Se1": {"Vzz_1e21_V_per_m2": 12.1, "asymmetry": 0.04}, "Se2": {"Vzz_1e21_V_per_m2": 12.5, "asymmetry": 0.02}}}, "ground_state": {"method": "r²SCAN", "program": "dft", "energy_above_hull_meV_per_atom": 4, "magnetic_order": "none"}, "notes_on_the_results": {"notes": ["By Löwdin's projections, Bi's p orbital along the axis of Vzz holds 0.75 electrons, and the two across it 0.73 each on average. These counts move charge from anions to cations, so they compare only between sites with like neighbours, and to about 0.03 electron. In our tests an imbalance of under 0.2 electron followed the gradient poorly."]}, "run_times": {"this_property": ["r²SCAN single point with electric field gradients (12 atoms, 135 k-points, 800 eV cutoff): 84 s on 4 vCPUs (Intel Xeon).", "r²SCAN single point (12 atoms, 135 k-points): 47 s on 4 vCPUs (Intel Xeon).", "Together these used 8.7 vCPU-minutes."]}}